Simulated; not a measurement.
{"formula": "LiErO2", "space_group": "I4_1/amd", "property": "Bader charges", "method": {"name": "r²SCAN, with Bader's analysis of the density", "program": "our DFT code", "known_error": "In our tests on ten compounds of lanthanides with 4f in the core, our DFT code's charge on the lanthanide was 0.03 to 0.08 e higher than VASP's, and no other element's differed by more."}, "notes": ["A Bader charge is not an oxidation state: in a salt it's usually smaller, and in an alloy it also counts how the atoms share the space.", "Our own script averages the atoms' charges, and gives any maximum of the density on a bond between two like atoms of a non-metal or metalloid to those atoms.", "The remaining notes are on the crystal's structure and ground state.", "A real form can lie above another if it is made at high pressure or temperature. DFT can also misrank two forms, as r²SCAN puts rutile above anatase, and hcp Co above bcc.", "Er is calculated as trivalent, with its 4f electrons held in the core, so their moment and levels are left out. Its PAW file is pslibrary's, regenerated with an added f projector that was set by agreement with VASP.", "The gap in r²SCAN is usually too narrow, but the 4f levels that are left out, above all Pr's and Tb's, can really lie inside a wide gap, and make the real one narrower still."], "caution": "The crystal's structure or ground state is in some doubt; see the notes after the results.", "structure": {"origin_choice": 2, "cell": {"a": 4.384, "c": 10.214}, "sites": [["Li", "4a", 0, 0.75, 0.125], ["Er", "4b", 0, 0.25, 0.375], ["O", "8e", 0, 0.25, 0.1525]], "relaxed_in": "r²SCAN", "starting_structure": "a measured one from the Crystallography Open Database"}, "values": {"mean_charges_e": {"Li": 0.91, "Er": 2.13, "O": -1.52}, "mean_basin_volumes_Å3": {"Li": 3.6, "Er": 12.4, "O": 16.5}}, "ground_state": {"method": "r²SCAN", "program": "our DFT code", "energy_above_hull_meV_per_atom": 18, "magnetic_order_without_4f_moments": "none"}, "notes_on_the_results": {"notes": ["The remaining notes are on the crystal's structure and ground state.", "The crystal lies 18 meV per atom above another structure of this formula, one built by analogy with a form of LiDyO₂, in space group Pnma."]}, "run_times": {"this_property": ["Our DFT code, r²SCAN single point with Bader charges (8 atoms, 400 k-points): 8 s on 4 vCPUs (AMD EPYC)."]}}